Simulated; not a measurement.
{"formula": "Ba2Zn4GaSi3", "space_group": "P-4m2", "property": "vacancy", "of": {"defect": "Zn vacancy", "site": ["Zn", "2g", 0, 0.5, 0.6319], "ends_as": "Ga on Zn's site beside a vacancy of Ga", "charge": 0}, "method": {"name": "r²SCAN supercell, relaxed in a fixed cell", "program": "dft", "known_error": "In 25 pure metals the vacancy's energy was 0.3 eV from the measured one on average and up to 1.1 eV off; no alloy or metallic compound was checked, and of magnetic compounds only two oxides, whose O vacancies were 0.3 and 0.9 eV too high."}, "notes": ["It is in a supercell of 50 atoms that repeats every 9.9 Å.", "Its cell was run without spin, so no moment was looked for.", "In the compound the chemical potential of Zn is at most its element's, and wherever it is lower, the vacancy costs less by as much.", "An element's sites are numbered in the order in which the structure lists them."], "values": {"formation_energy_with_its_atom_put_in_its_element_eV": 0.38, "the_same_with_no_atom_moved_eV": 1.71, "element_as": "hcp Zn (space group P6_3/mmc)", "change_of_net_moment_muB": null}, "structure": {"cell": {"a": 4.416, "c": 10.658}, "sites": [["Ba", "2g", 0, 0.5, 0.2448], ["Zn", "1a", 0, 0, 0], ["Zn", "1b", 0.5, 0.5, 0], ["Zn", "2g", 0, 0.5, 0.6319], ["Ga", "1c", 0.5, 0.5, 0.5], ["Si", "1d", 0, 0, 0.5], ["Si", "2g", 0, 0.5, 0.8725]], "relaxed_in": "r²SCAN", "starting_structure": "a calculated one from the Alexandria database"}, "ground_state": {"method": "r²SCAN", "program": "dft", "energy_above_hull_meV_per_atom": 33, "magnetic_order": "none"}, "notes_on_the_results": {"notes": ["Of the sites that DFT relaxed, the cheapest is Zn3.", "Relaxing moves the nearest atoms: 3 Si by under 0.01 Å on average; 2 Ga by between 2.39 Å inwards and 0.18 Å outwards. One Ga atom moves into the empty site and leaves its own, so the defect is an antisite beside a vacancy of Ga. The distances that shorten by 0.4 Å or more, to under 3.6 Å, are 2 Ba–Ga from 5.64 to 3.34 Å, 1 Ga–Ga from 4.42 to 2.57 Å, 2 Ga–Si from 3.12 to 2.59 Å and 1 Ga–Si from 4.54 to 2.66 Å.", "A learned potential (PET-OMat) gave DFT its first guesses. It also pushed the atoms around this vacancy to look for other minima, and the lowest that it reached in that way led DFT to the same energy as another starting structure. From the undistorted crystal, DFT reached the same energy. Also relaxed: Zn2, 0.92 eV higher (its largest move is Si's 0.18 Å); Zn1, 0.99 eV higher (its largest move is Si's 0.17 Å). That comparison is only on the relaxation's coarser k-points."]}, "run_times": {"this_property": ["The learned potential PET-OMat, relaxations of a supercell with a vacancy (49 atoms, 3 defect positions): 46 s on 16 vCPUs (AMD EPYC).", "r²SCAN relaxation in a fixed cell, 6 runs (18 k-points): from 23 s (50 atoms, 4 steps) to 2.9 min (49 atoms, 12 steps) on 16 vCPUs, summing to 8.2 min.", "r²SCAN single point, 2 runs (10 atoms): 16 s (90 k-points) and 1.7 min (720 k-points) on 4 vCPUs (Intel Xeon).", "r²SCAN single point, 4 runs (49 atoms): from 42 s (18 k-points) to 1.9 min (144 k-points) on 16 vCPUs, summing to 4.2 min.", "Together these used 3.7 vCPU-hours.", "Its runs, timed or not, include those on the perfect crystal, but not any shared ones behind its element's energy."]}}